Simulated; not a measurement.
{"formula": "SrRu2Sn2B", "space_group": "P4/mmm", "property": "orbital make-up of the electronic states", "method": {"name": "r²SCAN, with Löwdin's projections of the states", "program": "our DFT code", "known_error": "In our tests on 61 crystals, our DFT code and VASP agreed within 0.05 eV on a centre and 1 point on a share nine times in ten, but another choice of orbitals often changes a share by 10 to 60% of itself, and typically moves a centre by 0.1 eV, or by 0.3 for an early metal's d and 0.7 for a metal's p."}, "notes": ["Our DFT code projects the states on free atoms' orbitals, made orthogonal by Löwdin's method, and our own script averages over energy, so counts and shares are approximate.", "A shell's centre is the mean energy of the middle 80% of its filled states, over all its element's atoms, and its marks are the means around their 10% and 90% points. Its count includes its share of the bonds, so a formally empty shell has one too.", "Energies are from the Fermi level, and states are counted down to −12 eV, or −17 for Sn 5s, Sn 5p and B 2p. A shell may have gaps between its marks, so its centre is a mean and needn't be a level. Weight in a distant band can pull a mark far out, and the centre too.", "Densities of states are of both spins, and are converged to about 5%, except beside narrow peaks and in dips. Those at the Fermi level are averaged over about 0.1 eV, so beside a steep edge they take in its tail.", "The rest of the states lies in shells that aren't named, such as most elements' outer s, or in no orbital, as between the atoms. Most metals' empty p shells aren't projected on, so their neighbours' counts and shares take in part of that weight.", "The empty d shell of Sr is projected on for the shares, and not for the counts.", "The d shell of Sr is wide enough to take in part of the neighbours' states, so its weight at the Fermi level can be too high.", "These states are calculated without spin–orbit coupling, which would split Sn 5p."], "values": {"filled_shells": {"Ru 4d": {"electrons_per_atom": 7.5, "centre_eV": -2.98, "lower_mark_eV": -5.8, "upper_mark_eV": -1.1}, "Sn 5s": {"electrons_per_atom": 1.4, "centre_eV": -8.33, "lower_mark_eV": -10.0, "upper_mark_eV": -4.6}, "Sn 5p": {"electrons_per_atom": 2.8, "centre_eV": -3.43, "lower_mark_eV": -6.5, "upper_mark_eV": -1.3}, "B 2p": {"electrons_per_atom": 2.2, "centre_eV": -4.15, "lower_mark_eV": -6.3, "upper_mark_eV": -2.2}}, "states_at_the_fermi_level_per_eV_per_atom": 0.33, "mean_states_per_eV_per_atom_in_ranges_from_the_fermi_level": {"−1.5 to 0 eV": 0.43, "−0.3 to 0 eV": 0.23, "0 to 0.3 eV": 0.38, "0 to 1.5 eV": 0.62}, "shares_at_the_fermi_level_percent": {"Ru 4d": 40, "Sn 5p": 25, "Sr 4d": 23, "Sn 5s": 3, "B 2p": 2, "the rest": 7}, "states_at_the_fermi_level_per_eV_per_atom_of_its_element": {"Sr 4d": 0.45, "Ru 4d": 0.39, "Sn 5s": 0.03, "Sn 5p": 0.25, "B 2p": 0.042}}, "structure": {"cell": {"a": 4.276, "c": 6.271}, "sites": [["Sr", "1a", 0, 0, 0], ["Ru", "2e", 0, 0.5, 0.5], ["Sn", "2h", 0.5, 0.5, 0.2381], ["B", "1b", 0, 0, 0.5]], "relaxed_in": "r²SCAN", "starting_structure": "a calculated one from the Alexandria database"}, "ground_state": {"method": "r²SCAN", "program": "our DFT code", "energy_above_hull_meV_per_atom": 34, "magnetic_order": "none"}, "notes_on_the_results": {"notes": ["Within 1.5 eV of the Fermi level the density of states, per eV and atom and averaged over about 0.1 eV, is highest (0.99) at +0.65 eV. Within 1.5 eV of the Fermi level it is lowest (0.16) at −0.65 eV."]}, "run_times": {"this_property": ["Our DFT code, r²SCAN single point with density of states, 2 runs (6 atoms, 384 k-points, 2,475-point k-mesh for the density of states): 33 to 34 s each on 4 vCPUs (AMD EPYC).", "Of these, the runs added for the analysis of the shells (methods run: r²SCAN) used 2.2 vCPU-minutes.", "Of these, the runs added for the analysis of the Fermi level (methods run: r²SCAN) used 2.3 vCPU-minutes.", "A calculation may also rest on runs that weren't added for it."]}}